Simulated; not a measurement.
{"formula": "BiCuPtS3", "space_group": "P2_12_12_1", "property": "point defect", "of": {"defect": "interstitial S"}, "method": {"name": "r²SCAN supercell at one k-point, searched from several starting structures in PBEsol, corrected for its size, and set against HSE06's band edges", "program": "VASP 6.6.1, with our DFT code for the band edges and the permittivity, and pydefect 0.10.1 for the correction", "known_error": "This sort of defect wasn't checked systematically, but donors' levels deeper than 0.1 eV were 0.4 eV from measured ones on average, and anion vacancies' 0.6 eV; formation energies were 0.5 eV off for Schottky and Frenkel pairs, nearly all in halides, and a like calculation of neutral oxygen vacancies was 0.8 eV off."}, "notes": ["Charges from 0 to −2 were calculated, in a supercell of 96 atoms whose images lie 12.6 Å apart. There, at one mean-value k-point, away from Γ, VASP relaxed nine defect structures with PBEsol, and then, with r²SCAN, the best at each charge that the defect held. A relaxation stops, often at its first step in the second functional, once it is predicted to gain under 4 meV more in the first or 8 meV in the second, and that gain is counted. One that runs out of steps may have up to 50 meV left. The size correction (after Kumagai and Oba) uses a static permittivity of 26 to 30 by axis.", "Only its likeliest places were calculated, so a lower one may have been missed. Only the nearest neighbours are listed, so longer bonds may be left out.", "The remaining notes are on the crystal's structure and ground state.", "The ground state's band edges weren't searched for again with spin–orbit coupling, so its gap with that may be too wide. The ground state's two gaps alone don't show whether spin–orbit coupling has inverted the bands.", "r²SCAN puts Cu's and Ag's filled d levels too high, so such a compound's gap is typically 0.6 to 1.1 eV too narrow, and can close.", "With spin–orbit coupling a gap in r²SCAN is usually too narrow, unless the bands are inverted, so it needn't be nearer the real one than the gap without."], "caution": "Some of these results are doubtful; see the notes after them.", "values": {"host_band_gap_eV": 1.28, "stable_charges": [0], "further_charges_may_be_stable": true, "transition_levels": [], "formation_energy_with_fermi_level_at_valence_band_top_eV": {"0": 1.81, "-2": 4.62}, "formation_energy_with_fermi_level_in_mid_gap_eV": 1.81, "growth_for_these_energies": {"favours_the_defect": "most", "chemical_potentials_from_elements_at_0_K_eV": {"S": -0.13}, "in_equilibrium_with": ["solid Bi₂S₃ from the Materials Project", "solid CuS from the Materials Project", "solid PtS₂ from the Materials Project"]}, "opposite_growth": {"chemical_potentials_from_elements_at_0_K_eV": {"S": -0.7}, "in_equilibrium_with": ["solid PtS from the Materials Project", "solid PtBi₂ from the Materials Project", "solid PtCu₃ from the Materials Project"], "adds_to_formation_energy_eV": 0.57}}, "structure": {"cell": {"a": 4.951, "b": 7.755, "c": 12.642}, "sites": [["Bi", "4a", 0.0901, 0.1191, 0.1307], ["Cu", "4a", 0.0226, 0.119, 0.4389], ["Pt", "4a", 0.0049, 0.6324, 0.7496], ["S", "4a", 0.2342, 0.6357, 0.9127], ["S", "4a", 0.2392, 0.1266, 0.9109], ["S", "4a", 0.2379, 0.3809, 0.704]], "relaxed_in": "r²SCAN", "starting_structure": "a calculated one from the Materials Project"}, "ground_state": {"method": "r²SCAN", "program": "our DFT code", "energy_above_hull_meV_per_atom": 0, "magnetic_order": "none"}, "notes_on_the_results": {"notes": ["Aligned by the mean electrostatic potential, HSE06's valence-band top lies 0.56 eV below r²SCAN's, and its conduction-band bottom 0.04 eV above r²SCAN's, whose gap is 0.67 eV with the supercell's settings. These values leave out spin–orbit coupling, which narrows the ground state's gap by 0.21 eV. Unless it is said below, a deep level stays put while those edges move, so its depth changes by that edge's shift.", "The defect is neutral at every Fermi level, with no level in the gap. No negative state was found to be stable in the gap (though the crossing (0/−2) lies only 0.13 eV inside the conduction band).", "At a charge of 0, it has 1 S at 2.05 Å, and one S atom has moved 0.7 Å away from it.", "At a charge of −2 it or the atoms near it can rearrange, but the best such structure that was found misses being stable by 0.26 eV where it comes nearest: it has 1 Bi at 2.45 Å, 2 Pt at 2.53 to 2.56 Å and 1 S at 2.98 Å, and one Bi atom has moved 1.4 Å away from it.", "From its element at 0 K, whatever else that would form, it costs 0.13 eV less.", "No run was made at a positive charge, since the search stops where PBEsol shows no level of the defect's own for more holes, so such a state isn't ruled out.", "With the Fermi level at the valence-band top, the formation energy is 4.29 eV at a charge of −1. By these runs that charge is never stable, and in a larger cell the defect may not keep it."]}, "run_times": {"this_property": ["Our DFT code, r²SCAN single point (24 atoms, 24 k-points): 28 s on 4 vCPUs (AMD EPYC).", "Our DFT code, HSE06 single point with band energies (24 atoms, 54 k-points, bands at 7 k-points): 7.6 min on 32 vCPUs (AMD EPYC).", "Our DFT code, r²SCAN single point with band energies (24 atoms, 48 k-points, bands at 4 k-points): 53 s on 4 vCPUs (AMD EPYC).", "Our DFT code, r²SCAN DFPT Γ-point phonons, permittivity and Born charges with their ground state (24 atoms, 96 k-points, 288-point k-mesh for the density and further k-points of its own for the field's response): 14 min on 16 vCPUs (AMD EPYC).", "pydefect, finite-size charge corrections, 6 runs: 2 to 3 s each on 4 vCPUs, summing to 14 s.", "Its runs, timed or not, include those on the perfect crystal, and any on an element, but not those behind its hull of competing phases."]}}